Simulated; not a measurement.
{"formula": "Ra3Si6O12N2", "space_group": "P-3", "property": "relaxed structure and formation energy", "method": {"name": "r²SCAN", "program": "dft", "known_error": "On oxides and halides in our tests, it missed measured formation enthalpies by 0.07 eV per atom and volumes by 1% on average."}, "notes": ["A learned potential took the relaxation's first steps, and DFT finished it. No distortion of lower symmetry was looked for, except any that an order of spins or orbitals brings, so the crystal may be unstable against one.", "The values with spin–orbit coupling rest on a further run, with no atom moved. All the others leave it out.", "The hull is built from a list of measured and predicted phases of these elements, in the same method. Most of those were relaxed by a learned potential and then loosely by DFT, which in a few left the potential's cell as it was.", "A label such as Ra1 counts that element's sites, in the structure's order.", "The formation energy is relative to bcc Ra, diamond Si, O₂ molecules and N₂ molecules.", "Our list of phases has no other structure of this formula, so none was compared.", "Nearly all the compounds of Ra from which the hull is built are copies of like elements' compounds, so a missing competing phase is likelier than usual.", "Radium has no stable isotope, so this crystal is radioactive.", "The gap in r²SCAN is typically 20 to 30% too narrow, by our tests."], "values": {"formation_energy_eV_per_atom": -2.9, "energy_above_hull_meV_per_atom": 0, "cohesive_energy_eV_per_atom": 6.21, "band_gap_eV": 5.04, "gap_is_direct": false, "least_direct_gap_eV": 5.35, "density_g_per_cm3": 5.35, "volume_Å3_per_atom": 14.41, "magnetic_order": "none", "formation_energy_with_spin_orbit_eV_per_atom": -2.899, "band_gap_with_spin_orbit_eV": 5.03, "least_direct_gap_with_spin_orbit_eV": 5.34, "dimensions_of_bonding": 3, "is_polar": false, "nearest_neighbours_Å": {"Si–O": 1.59, "Si–N": 1.74, "Ra–O": 2.81}, "neighbours": {"Ra1": "6 O at 2.81 Å [6 more O at 3.63 Å]", "Ra2": "9 O (3 at 2.88, 3 at 2.96 and 3 at 3.28 Å) and 1 N at 3.06 Å [1 more N at 3.60 Å]", "Si": "3 O (1 at 1.59 and 2 at 1.65 Å) and 1 N at 1.74 Å [SiO₃N tetrahedron, angles 105 to 115°]", "O1": "2 Si at 1.65 Å (134° apart) and 1 Ra at 3.28 Å", "O2": "1 Si at 1.59 Å and 3 Ra (1 at 2.81, 1 at 2.88 and 1 at 2.96 Å)", "N": "3 Si at 1.74 Å and 1 Ra at 3.06 Å"}, "shortest_distances_of_other_pairs_Å": {"Si–Si": 2.97, "Ra–Si": 3.72}, "lowest_mixture_of_other_formulas": [{"formula": "RaSi2O5", "space_group": "Pnma", "share_of_atoms": 0.522, "formation_energy_eV_per_atom": -3.146, "structure_is_by_analogy": true}, {"formula": "Ra3Si6O9N4", "space_group": "P3", "share_of_atoms": 0.478, "formation_energy_eV_per_atom": -2.593, "structure_is_by_analogy": true}], "energy_above_that_mixture_meV_per_atom": -18}, "structure": {"cell": {"a": 7.58, "c": 6.658}, "sites": [["Ra", "1a", 0, 0, 0], ["Ra", "2d", "1/3", "2/3", 0.1028], ["Si", "6g", 0.1728, 0.4081, 0.6068], ["O", "6g", 0.0139, 0.3181, 0.4147], ["O", "6g", 0.0657, 0.3628, 0.8204], ["N", "2d", "1/3", "2/3", 0.5622]], "relaxed_in": "r²SCAN", "before_relaxation": {"source": "a guess, made by putting other elements into another crystal's structure, with its cell estimated from like compounds, by learned potentials and a fit to DFT's volumes", "space_group": "P-3", "cell": {"a": 7.646, "c": 6.727}, "sites": [["Ra", "1a", 0, 0, 0], ["Ra", "2d", "1/3", "2/3", 0.097], ["Si", "6g", 0.1734, 0.4082, 0.6068], ["O", "6g", 0.012, 0.3189, 0.4189], ["O", "6g", 0.0688, 0.3634, 0.8201], ["N", "2d", "1/3", "2/3", 0.5608]]}}, "notes_on_the_results": {"notes": ["Through its 6 O, Ra1 shares edges with 6 Ra, and corners with 6 Si. Through its 9 O and 1 N, Ra2 shares edges with 6 Ra and 3 Si, and corners with 9 Si. Through its 3 O and 1 N, Si shares an edge with 1 Ra, and corners with 4 Ra and 4 Si (Si–N/O–Si 117 to 134°).", "The relaxed crystal is itself among the listed phases, one built by analogy with a form of Ba₃Si₆O₁₂N₂.", "No moments survive from a start with parallel spins.", "The band gap is indirect, from A to Γ. The least direct gap lies at Γ."]}, "run_times": {"relaxation_and_ground_state": ["The learned potential PET-MAD, first guess at the structure, which DFT may not use (23 atoms): 10 s on 4 vCPUs (AMD EPYC).", "r²SCAN single point, 2 runs (23 atoms): 26 s (3×3×3 k-mesh) and 77 s (36 k-points, spin-polarised) on 4 vCPUs (Intel Xeon).", "r²SCAN single point (23 atoms, 150 k-points): 11 s on 16 vCPUs (Intel Xeon).", "r²SCAN relaxation (23 atoms, 36 k-points, 8 steps): 41 s on 16 vCPUs (Intel Xeon).", "r²SCAN single point with band energies (23 atoms, 36 k-points, bands at 48 k-points): 19 s on 16 vCPUs (Intel Xeon).", "r²SCAN single point with band energies, 2 runs (23 atoms, 36 k-points): 37 s (bands at 4 k-points) and 46 s (bands at 12 k-points) on 4 vCPUs (Intel Xeon).", "r²SCAN+SOC single point with band energies (23 atoms, 3×3×3 k-mesh, bands at 9 k-points): 65 s on 16 vCPUs (Intel Xeon).", "Together these used 49 vCPU-minutes."]}}